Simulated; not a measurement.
{"formula": "PrNi2Sn2", "space_group": "I4/mmm", "property": "optical response and colour of a metal", "method": {"name": "r²SCAN", "program": "our DFT code", "known_error": "In our tests on 21 metals, its reflectance near 633 nm missed the measured one by 4 percentage points in the median, but by 19 to 28 in copper, TiN and AuAl₂, and in an earlier test by 38 in VN."}, "notes": ["The spectrum is that of independent particles, without local fields or spin–orbit coupling. The free electrons' damping isn't calculated, but taken as 0.1 eV. The transitions between bands are smeared by 0.1 eV, and their lifetimes, which would smooth peaks and dips, are left out.", "A reflectance is a flat surface's at normal incidence, and the colour is that of its mirror reflection in daylight. They and ε are means over polarisations. The film is free-standing and has that mean ε, and the sunlight is AM1.5G. The sphere is far smaller than the wavelength, and a value for a range is a mean over photon energy. The dip is the lowest clear local minimum from 390 to 750 nm, and its place is only rough.", "The 4f electrons of Pr are held in the core, so every transition from or to them is missing.", "The lowest plasmon is taken as the first energy at which ε₁ rises through zero with an ε₂ under 2, or under 5 if that zero is sharp. The strongest peak of energy loss can lie far higher. Over 8 eV ε₁ often grazes zero, so the plasmon can be many eV wide, and another zero could have counted. Its energy hasn't been tested against measurement.", "The remaining notes are on the crystal's structure and ground state.", "A real form can lie above another if it is made at high pressure or temperature. DFT can also misrank two forms, as r²SCAN puts rutile above anatase, and hcp Co above bcc.", "Pr is calculated as trivalent, with its 4f electrons held in the core, so their moment and levels are left out. Its PAW file is pslibrary's, regenerated with an added f projector that was set by agreement with VASP.", "The ground state's values with spin–orbit coupling are our DFT code's without it, plus the changes that VASP finds in r²SCAN, since our DFT code can't add it with our PAW files that hold 4f electrons in the core."], "caution": "The crystal's structure or ground state is in some doubt; see the notes after the results.", "structure": {"cell": {"a": 4.427, "c": 10.414}, "sites": [["Pr", "2a", 0, 0, 0], ["Ni", "4d", 0, 0.5, 0.25], ["Sn", "4e", 0, 0, 0.3616]], "relaxed_in": "r²SCAN", "starting_structure": "a calculated one from the Materials Project"}, "values": {"unscreened_plasma_energy_of_free_electrons_eV": 4.77, "least_unscreened_plasma_energy_over_polarisations_eV": 4.42, "polarisation_of_plasmon_and_onset": "along c", "lowest_plasmon_eV": 12.85, "interband_onset_eV": null, "reflectance_percent": {"450 nm": 38, "550 nm": 40, "633 nm": 34, "650 nm": 33}, "permittivity_at_633_nm": {"ε1": 4.7, "ε2": 8.8}, "dip_in_reflectance": {"wavelength_nm": 670, "reflectance_percent": 32}, "interband_ε2": {"0.5 eV": 42, "0.75 eV": 19, "1 eV": 13, "1.25 eV": 12, "1.5 eV": 9.4, "2 eV": 8.9, "3 eV": 11, "5 eV": 11}, "colour_CIELAB": {"L*": 69, "a*": -6, "b*": 0, "C*": 6}, "sunlight_absorbed_by_an_opaque_piece_percent": 48, "daylight_through_a_10_nm_film_percent": 37, "width_of_hyperbolic_range_eV": 0.0, "absorption_of_a_small_sphere_in_water_um2_per_um3": {"400 to 700 nm": 16, "700 to 1350 nm": 12}, "mean_interband_ε2_from_800_to_2500_nm": 17}, "ground_state": {"method": "r²SCAN", "program": "our DFT code", "energy_above_hull_meV_per_atom": 45, "magnetic_order_without_4f_moments": "none"}, "notes_on_the_results": {"notes": ["The free electrons' plasma energy is 4.77 eV (4.4 across c and 5.4 along c). The plasmon is given for light polarised along c, where the crystal conducts best. That polarisation's ε₁ first rises through zero at 1.72 eV, but with an ε₂ of 5.5 that is too damped to count as a plasmon. The lowest zero that is sharp, or has little loss, is the plasmon at 12.85 eV.", "Up to 8 eV, the mean ε₂ of the transitions between bands has a local peak of 13 at 4.7 eV. For light polarised along c, the ε₂ of the transitions between bands is already over 1 at 0.3 eV, the lowest energy that is looked at, so no onset is given. A clear window, in which it stays under 1 just above the plasmon, is looked for only where the plasmon lies under 5 eV.", "At 633 nm, depending on the polarisation, it reflects 35% across c and 32% along c, a contrast of 3 points.", "Between 0.5 and 5 eV, a small sphere of it in water absorbs with its most prominent peak at 1.64 eV, where its cross-section for each volume is 21 μm² per μm³ and ε is −2.0 + 5.5i for the polarisation that absorbs most. By 5 eV that cross-section has risen further, to 46. The sphere's plasmon needs ε₁ near −3.5 and a small ε₂.", "From 4.68 eV to 4.74 eV, ε₁ is negative for one polarisation and positive for another. But to count as hyperbolic it has to be larger in size than ε₂ in both, and no such range is 0.05 eV wide. Within that stretch it comes nearest at 4.72 eV, where ε is −0.51 + 13i across c and 0.83 + 14i along c.", "The remaining notes are on the crystal's structure and ground state.", "The crystal lies 45 meV per atom above another structure of this formula, one built by analogy with a form of NdNi₂Sn₂, in space group P4/nmm."]}, "run_times": {"this_property": ["Our DFT code, r²SCAN single point with independent-particle optics (5 atoms, 600 k-points, 45 empty bands): 4.9 min on 4 vCPUs (AMD EPYC)."]}}